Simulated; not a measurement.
{"formula": "Cu2CoB2O6", "space_group": "P2_1/c", "property": "surface energy and band edges", "of": {"face": "(1 0 -1)", "termination": "O, with 2 Cu at 0.38 Å and 2 O at 0.70 Å beneath it as cut"}, "method": {"name": "r²SCAN+U (U = 2.3 eV on Co) on a slab", "program": "dft", "known_error": "Magnets with a gap are untested, and on ten faces of other crystals ionisation energies were on average 0.8 eV too low in r²SCAN and 0.4 eV off in HSE06, and up to 1.7 and 1.1 too low. No slab in those tests had a U."}, "notes": ["The slab was started in the crystal's magnetic order, and no other was tried at the face.", "The band edges are the crystal's own, and leave out the face's states in the gap.", "The moments are sizes, for each element's outermost atoms, however deep those lie. Each is within a sphere whose radius is about 0.4 of its atom's shortest bond, so a change in that bond at the face changes the value by that alone.", "The cut isn't flat, but goes round some atoms.", "The slab is bare and stoichiometric. A learned potential (PET-OMat) chose its cut and starting positions, from which r²SCAN+U relaxed it, with its middle held. A reconstruction may have been missed.", "The remaining notes are on the crystal's structure and ground state.", "r²SCAN binds monovalent Cu in oxides too weakly against divalent Cu and the metal, by about 0.1 eV for each Cu atom in our test against measurement. So it makes Cu₂O unstable against CuO and Cu, though the real one is stable.", "r²SCAN+U can choose the wrong magnetic order, or give one to a crystal that really has none."], "caution": "Some of these results are doubtful; see the notes after them.", "structure": {"cell": {"a": 3.243, "b": 14.854, "c": 9.137, "beta": 93.91}, "sites": [["Cu", "4e", 0.1647, 0.2414, 0.1227], ["Cu", "4e", 0.1836, 0.0438, 0.6382], ["Co", "4e", 0.3213, 0.6365, 0.6257], ["B", "4e", 0.3093, 0.652, 0.0957], ["B", "4e", 0.3681, 0.0806, 0.1638], ["O", "4e", 0.1597, 0.1559, 0.7388], ["O", "4e", 0.1917, 0.117, 0.0374], ["O", "4e", 0.1737, 0.5727, 0.0376], ["O", "4e", 0.2657, 0.7329, 0.0292], ["O", "4e", 0.4258, 0.5054, 0.7008], ["O", "4e", 0.489, 0.1522, 0.2627]], "relaxed_in": "r²SCAN+U (U = 2.3 eV on Co)", "starting_structure": "a measured one from the Crystallography Open Database", "slab": {"atoms": 264, "thickness_A": 18.7, "surface_cell": {"a": 9.48, "b": 14.85, "gamma": 90.0}}}, "values": {"surface_energy_J_per_m2": 0.53, "ionisation_energy_eV": 5.95, "electron_affinity_eV": 4.59, "gap_at_face_eV": 0.75, "filled_surface_states_above_valence_top_eV": 0.42, "empty_surface_states_below_conduction_bottom_eV": 0.19, "tensile_surface_stress_averaged_over_directions_N_per_m": 0.6, "outer_atoms_move_out_from_slab_middle_A": {"O": -0.36}, "moment_within_spheres_of_topmost_atoms_μB": {"Cu": 0.59, "Co": 2.49}, "their_moment_within_spheres_in_the_crystal_μB": {"Cu": 0.67, "Co": 2.63}}, "ground_state": {"method": "r²SCAN+U", "program": "dft", "energy_above_hull_meV_per_atom": 47, "magnetic_order": "antiferromagnetic"}, "notes_on_the_results": {"notes": ["A calculation of the band edges in HSE06 failed.", "The cut breaks 5.7 Co–O (2.08 to 2.26 Å) and 4.3 Cu–O (1.94 to 2.41 Å) bonds per nm², besides 4.3 Cu–O (2.61 to 2.75 Å) contacts, for the two new faces together.", "In the slab's middle, the orbitals that have a U started from the crystal's own filling. Near its faces they went on from a thinner slab's, which had started from that too. The free atoms were slightly shaken. Some or all of the outer Co ions ended in another filling than the crystal's. The outer ions' other fillings weren't searched, and one may lie lower.", "The remaining notes are on the crystal's structure and ground state.", "The crystal has moments on Cu, which has no U, and in our tests on such compounds the gap in r²SCAN+U was typically a third of HSE06's."]}, "run_times": {"this_property": ["The learned potential PET-OMat, first guess at the structure, which DFT may not use (44 atoms): 11 s on 4 vCPUs (Intel Xeon).", "The learned potential PET-OMat, screening and relaxations of candidate slabs, 6 runs: from 9 s (at most 96 atoms) to 13 min (at most 200 atoms, 9 faces) on 16 vCPUs, summing to 33 min.", "r²SCAN+U relaxation in a fixed cell, 8 runs (spin-polarised): from 1.9 min (44 atoms, 36 k-points, 6 steps) to 42 min (176 atoms, 4 k-points, cell with vacuum, 13 steps) on 16 vCPUs (AMD EPYC), summing to 1.8 h.", "r²SCAN+U relaxation in a fixed cell, 3 runs (spin-polarised, cell with vacuum): from 22 min (264 atoms, 6 k-points, 7 steps) to 81 min (176 atoms, 12 k-points, 14 steps) on 32 vCPUs (AMD EPYC), summing to 2.2 h.", "r²SCAN+U single point, 12 runs (spin-polarised): from 42 s (44 atoms, 36 k-points) to 11 min (264 atoms, 6 k-points, cell with vacuum) on 16 vCPUs (AMD EPYC), summing to 53 min.", "r²SCAN+U single point (176 atoms, 24 k-points, spin-polarised, cell with vacuum): 20 min on 32 vCPUs (AMD EPYC).", "r²SCAN+U single point with band energies, 3 runs (spin-polarised): from 35 s (44 atoms, 24 k-points, bands at 1 k-point) to 31 min (264 atoms, 6 k-points, bands at 14 k-points, cell with vacuum) on 16 vCPUs (AMD EPYC), summing to 61 min.", "HSE06 single point with band energies (44 atoms, 24 k-points, bands at 5 k-points, spin-polarised): 4.1 min on 32 vCPUs (AMD EPYC).", "HSE06 single point, out of memory, 2 runs (176 atoms, 4 k-points, spin-polarised, cell with vacuum): 95 s to 2.1 min each on 16 vCPUs (AMD EPYC).", "Together these used 151 vCPU-hours.", "These runs were for 3 cuts of its faces together."]}}